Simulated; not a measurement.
{"formula": "FeGa3", "space_group": "P4_2/mnm", "property": "relaxed structure and ground state", "method": {"name": "rVV10", "program": "VASP 6.6.1", "in_general": "The crystal is relaxed with density functional theory in VASP, a plane-wave PAW code, using rVV10, a nonlocal van der Waals functional, with spin. DFT starts from a learned potential's guess (PET-MAD or PET-OMat) where that lies near the starting structure, and from the starting structure too where the guess goes far. A few collinear magnetic orders are tried wherever a moment survives, and the relaxation keeps the starting symmetry unless such an order lowers it. All this is at 0 K, for perfectly ordered crystals, without zero-point energy, spin–orbit coupling or a Hubbard U. VASP gives the energies, forces and stresses, and our own optimiser moves the atoms and the cell, with the stress corrected for the finite cutoff."}, "values": {"volume_Å3_per_atom": 16.52, "density_g_per_cm3": 6.66, "formation_energy_eV_per_atom": -0.181, "band_gap_eV": 0.49, "least_direct_gap_eV": 0.7, "magnetic_order": "none"}, "structure": {"cell": {"a": 6.314, "c": 6.628}, "sites": [["Fe", "4f", 0.1572, 0.1572, 0], ["Ga", "4c", 0, 0.5, 0], ["Ga", "8j", 0.3446, 0.3446, 0.2636]], "relaxed_in": "rVV10", "starting_structure": "a measured one from the Crystallography Open Database", "before_relaxation": {"space_group": "P4_2/mnm", "cell": {"a": 6.263, "c": 6.555}, "sites": [["Fe", "4f", 0.1563, 0.1563, 0], ["Ga", "4c", 0, 0.5, 0], ["Ga", "8j", 0.3444, 0.3444, 0.262]]}}, "measured": ["Measured at an unlisted temperature: a = 6.263 Å and c = 6.555 Å (Häussermann et al., Journal of Solid State Chemistry 165, 94, 2002; COD 1534868). The relaxed volume is 2.8% larger. In the measured cell, the relaxed fractional coordinates put every atom within 0.02 Å of its measured place."], "notes_on_the_results": {"notes": ["Relaxed FeGa₃: space group P4_2/mnm, 16 atoms in the primitive cell, 16.52 Å³ per atom, 6.66 g/cm³", "Neighbours: Fe has 8 Ga (2 at 2.38, 2 at 2.42 and 4 at 2.52 Å) and 1 Fe at 2.81 Å. Ga1 has 2 Fe at 2.38 Å (180° apart) and 8 Ga (4 at 2.86 and 4 at 2.96 Å). Ga2 has 3 Fe (1 at 2.42 and 2 at 2.52 Å) and 5 Ga (1 at 2.78, 2 at 2.86 and 2 at 2.96 Å).", "Formation energy: −0.181 eV per atom, from ferromagnetic bcc Fe (space group Im-3m) and α-Ga (space group Cmce).", "Magnetism: no moments survive from a start with parallel spins.", "Band gap (rVV10): 0.49 eV, indirect, from a point near k = (0.46, 0.43, 0.5) to a point near k = (0, 0, 0.39). The least direct gap is 0.70 eV, at a point near k = (0, 0, 0.36). Here k is in the reciprocal axes of the conventional cell."]}, "run_times": {"this_calculation": ["VASP, rVV10 single point, 3 runs (16 atoms): from 62 s (3×3×3 k-mesh, spin-polarised, light settings) to 97 s (128 k-points) on 32 vCPUs, summing to 3.8 min.", "The learned potential PET-OMat, finite-difference Hessian to precondition DFT's relaxation (16 atoms): 9 s on 4 vCPUs (AMD EPYC).", "VASP, rVV10 relaxation (16 atoms, 36 k-points, 3 steps): 2.9 min on 32 vCPUs (AMD EPYC).", "VASP, rVV10 single point with band energies (16 atoms, 5×5×5 k-mesh, bands at 121 k-points): 4.7 min on 32 vCPUs (AMD EPYC).", "Together these used 6.1 vCPU-hours."]}}